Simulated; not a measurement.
{"formula": "TlCe(SO4)2", "space_group": "R-3m", "property": "refractive index and optical absorption", "method": {"name": "r²SCAN+U by independent particles, moved to HSE06's gap, without excitons, local fields, phonons or spin–orbit coupling", "program": "dft", "known_error": "We have no test on magnets, and in our tests on 54 other crystals with direct gaps over 1.2 eV, it missed the refractive index measured below the gap by 3% on average."}, "notes": ["Spin–orbit coupling, which is left out, splits a partly filled f shell, and may change the gap and this spectrum markedly.", "The onsets share the error of HSE06's gap. We have no test on such magnets, and in our tests on 44 magnetic insulators of 3d metals HSE06 missed the measured gap by 0.7 eV on average.", "Coordinates of k are in the reciprocal axes of the conventional cell.", "The remaining notes are on the crystal's structure and ground state.", "In our tests on UO₂, CeO₂ and CeF₃, the gap in r²SCAN+U was about 1 to 3 eV too narrow (against the measured gaps in Chen and Kaltsoyannis, J. Phys. Chem. C 126, 11426, 2022; Lukens et al., Chemical Science, 2023; and Itoh et al., Journal of Luminescence, 2009).", "r²SCAN+U can choose the wrong magnetic order, or give one to a crystal that really has none.", "With a U, an order of the f orbitals can distort a crystal far more than it really does."], "caution": "Some of these results are doubtful; see the notes after them.", "values": {"refractive_index_at_long_wavelengths": 1.7, "electronic_permittivity": 2.88, "refractive_index_at_589_nm": 1.71, "birefringence_at_long_wavelengths": 0.004, "birefringence_at_589_nm": 0.004, "abbe_number": 74, "onset_of_direct_absorption_at_1_per_μm_eV": 7.0, "onset_above_band_gap_eV": 2.17, "onset_of_direct_absorption_at_10_per_μm_eV": 7.32, "direct_absorption_at_589_nm_per_μm": 0, "efficiency_of_an_ideal_solar_cell_0.5_μm_thick_by_direct_absorption_percent": 0.0}, "structure": {"cell": {"a": 5.285, "c": 21.219}, "sites": [["Tl", "3a", 0, 0, 0], ["Ce", "3b", 0, 0, 0.5], ["S", "6c", 0, 0, 0.2314], ["O", "6c", 0, 0, 0.1612], ["O", "18h", 0.1528, 0.8472, 0.2542]], "relaxed_in": "r²SCAN+U (U = 1 eV on Ce)", "starting_structure": "a calculated one, made by putting other elements into a structure from the Materials Project or the Crystallography Open Database and relaxing it with the learned potential PET-OMat"}, "ground_state": {"method": "r²SCAN+U", "program": "dft", "energy_above_hull_meV_per_atom": 11, "magnetic_order": "ferromagnetic", "kind_of_order_is_decided_in_this_method": false}, "notes_on_the_results": {"notes": ["Every transition is moved up by 2.78 eV, which makes the least direct gap 4.85 eV, as in HSE06. That is also its band gap, to within 0.02 eV.", "The transition across r²SCAN+U's least direct gap, at the zone-boundary point k = (0, 0.5, 1), is forbidden or nearly so: its Kane energy 2|p|²/m is under 0.01 eV. No transition at that point up to 3.0 eV higher has a mean Kane energy of 1 eV.", "Direct absorption that is under 1 per μm, but can still matter in a thick piece, begins at the least direct gap of 4.85 eV.", "Some polarisation reaches 1 per μm at 6.80 eV, and at 7.00 eV all of them do, a spread of 0.20 eV. By axis, it is first reached at 7.00 eV across c and 6.80 eV along c.", "Up to 12 eV, the mean ε₂, smoothed by 0.1 eV, has peaks of 0.67 at 8.3 eV, 5.1 at 10.1 eV and 2.9 at 11.5 eV.", "The shift exceeds the gap that it corrects, so the strength of the absorption near the edge is uncertain. Where that absorption is strong, the index is uncertain too, even at long wavelengths. In a magnet one shift for all transitions is crude, and those within an ion's own shell, which colour many such crystals, are missing. Its magnetic order, with its orbitals, has less symmetry than the given structure, and so adds to any difference between polarisations. Domains, or warmth, would average that part out. With Tl, spin–orbit coupling could lower the edge by anything from almost nothing to about 1.2 eV, and no value from this spectrum is corrected for that. If p, d or f levels of Tl form a band edge, spin–orbit coupling mixes them, which can brighten a weak or forbidden transition, though not one that parity forbids, and can shrink the spread between polarisations. r²SCAN+U misplaces the f levels of Ce, so the transitions from or to them are unreliable.", "The remaining notes are on the crystal's structure and ground state.", "The crystal's relaxation began in space group C2/m with 12 atoms in the primitive cell, and ended within 0.03 Å of the higher symmetry of space group R-3m.", "The crystal lies 11 meV per atom above another structure of this formula, one built by analogy with a form of KCeS₂O₈, in space group P-1.", "The magnetic order is undecided, since the lowest states are too close to rank with confidence.", "An order of the f orbitals shifts atoms by up to 0.02 Å, which is averaged out in the structure that is given."]}, "run_times": {"this_property": ["HSE06 single point with band energies (12 atoms, 48 k-points, bands at 9 k-points, spin-polarised): 6.0 min on 16 vCPUs (Intel Xeon).", "r²SCAN+U single point with independent-particle optics, 2 runs (12 atoms, 256 k-points, spin-polarised): 2.7 min (1 k-point for the optics, 30 empty bands) and 10 min (49 empty bands, k·p interpolation between the k-points) on 16 vCPUs (Intel Xeon).", "Together these used 5.1 vCPU-hours."]}}